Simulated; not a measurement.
{"formula": "VP2O7", "space_group": "P2_1", "property": "core-level shift in X-ray photoemission", "of": {"line": "P 2p", "reference": "CoP, in space group 62"}, "method": {"name": "r²SCAN without a U or spin–orbit coupling, with a core electron taken out of one atom in a supercell of 80 atoms, and the valence electrons relaxed (ΔSCF). Our own script subtracts the reference crystal's result", "program": "VASP 6.6.1, with our DFT code and pydefect 0.10.1 for a charged supercell's images", "known_error": "Our only tests on magnets were ten lines of Fe, Co, Ni, NiO, Co₃Sn₂S₂, CuBi₂O₄ and VN (to which r²SCAN gives moments), of which divalent Cu's lay 1.5 eV below the measured one, and the others from 0.7 below to 0.4 above, while in ionic oxides without moments most lines were about 1 eV too high."}, "notes": ["The spins were started in the crystal's ferromagnetic order, but without its U. The reference, CoP, is calculated with no moments allowed, so any shift includes what the moments themselves do.", "The hole leaves the supercell charged. The screening part includes a correction of +0.52 eV for its periodic images, with the electrons' permittivity of 3.6 to 4.4 that our DFT code gives in PBEsol+U.", "Where P is bonded to oxygen or fluorine, as here, its line is less sure than usual. In our tests on oxides, a second code's shifts differed from VASP's by 0.3 to 0.5 eV.", "Counted from the valence band's top, as the known error's measurements of such crystals are too, a shift tells as much of that top as of the atom's charge. Counted from the Fermi level, as most spectra are, the line would lie higher by up to that top's real distance from the conduction band. The top is r²SCAN's, whose error differs between kinds of state, so a small shift between two crystals with unlike tops may be the functional's.", "The sites of P are numbered as the structure lists them, and a value without a site is the mean over its atoms.", "A positive shift is a higher binding energy than the reference's. The initial-state part is from the level's depth in the ground state, and the screening part is positive where the hole is screened less well than in the reference. Satellites, vibrations and surfaces are left out.", "The level's depth is from the crystal's own cell, and the screening part from two runs of the supercell with the same settings, with the hole and without. There the hole's atom is a species of its own, and the others may have softer PAW files.", "The reference was calculated at its measured structure.", "The remaining notes are on the crystal's structure and ground state.", "r²SCAN+U can choose the wrong magnetic order, or give one to a crystal that really has none.", "A U can give moments to a compound with one d electron that really has none, as it does the metal SrVO₃, and VO₂, whose ions really pair."], "caution": "The crystal's structure or ground state is in some doubt; see the notes after the results.", "structure": {"cell": {"a": 4.803, "b": 7.908, "c": 6.891, "beta": 105.98}, "sites": [["V", "2a", 0.2122, 0, 0.2263], ["P", "2a", 0.2335, 0.2689, 0.602], ["P", "2a", 0.3927, 0.6822, 0.0094], ["O", "2a", 0.0294, 0.8251, 0.3296], ["O", "2a", 0.1358, 0.1669, 0.4111], ["O", "2a", 0.1559, 0.5511, 0.9634], ["O", "2a", 0.2799, 0.8604, 0.0145], ["O", "2a", 0.4111, 0.1391, 0.7687], ["O", "2a", 0.4117, 0.1721, 0.1317], ["O", "2a", 0.4257, 0.4189, 0.5903]], "relaxed_in": "r²SCAN+U (U = 1 eV on V)", "starting_structure": "a measured one from the Crystallography Open Database"}, "values": {"binding_energy_from_the_valence_band_top_eV": 132.36, "binding_energy_shift_eV": 2.86, "initial_state_part_eV": 0.54, "screening_part_eV": 2.32, "binding_energy_from_the_valence_band_top_by_site_eV": {"P1": 132.39, "P2": 132.33}, "binding_energy_shift_by_site_eV": {"P1": 2.89, "P2": 2.83}, "initial_state_part_by_site_eV": {"P1": 0.57, "P2": 0.51}, "screening_part_by_site_eV": {"P1": 2.32, "P2": 2.32}, "counted_from": "the valence band's top", "reference_counted_from": "the Fermi level"}, "ground_state": {"method": "r²SCAN+U", "program": "our DFT code", "energy_above_hull_meV_per_atom": 0, "magnetic_order": "ferromagnetic", "kind_of_order_is_decided_in_this_method": false}, "notes_on_the_results": {"notes": ["The remaining notes are on the crystal's structure and ground state.", "The magnetic order is undecided, since the lowest states are too close to rank with confidence.", "The gap depends on the order: in r²SCAN+U and on the same k-points, another state, with opposed spins and no net moment, has a gap that is 0.26 eV wider."]}, "run_times": {"this_property": ["Our DFT code, PBEsol+U DFPT permittivity and Born charges with their ground state (20 atoms, 144 k-points, further k-points of its own for the field's response, spin-polarised): 2.4 min on 16 vCPUs (AMD EPYC).", "pydefect, image-charge correction: 1 s on 4 vCPUs (AMD EPYC).", "Its runs, timed or not, include those on its reference."]}}